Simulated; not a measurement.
{"formula": "YbSiF7", "space_group": "P2_1", "property": "band gap", "method": {"name": "HSE06, without phonons or spin–orbit coupling", "program": "dft", "known_error": "We have no test on such magnets, and in our tests on 44 magnetic insulators of 3d metals HSE06 missed the measured gap by 0.7 eV on average."}, "notes": ["Spin–orbit coupling, which is left out, splits a partly filled f shell, and may change this gap markedly.", "Coordinates of k are in the reciprocal axes of the conventional cell.", "The remaining notes are on the crystal's structure and ground state.", "r²SCAN binds trivalent Yb too weakly, by about 0.6 eV for each Yb atom beyond its usual error, and divalent YbCl₂ by 0.4, in our tests against measurement. It also puts Yb's filled 4f levels too high, which narrows the gap of a compound of divalent Yb or closes it.", "r²SCAN can choose the wrong magnetic order, or give one to a crystal that really has none."], "caution": "The crystal's structure or ground state is in some doubt; see the notes after the results.", "structure": {"cell": {"a": 5.662, "b": 5.156, "c": 7.615, "beta": 102.03}, "sites": [["Yb", "2a", 0.1629, 0, 0.1891], ["Si", "2a", 0.308, 0.0178, 0.7206], ["F", "2a", 0.0873, 0.7952, 0.7115], ["F", "2a", 0.1006, 0.2606, 0.7], ["F", "2a", 0.0908, 0.6426, 0.0353], ["F", "2a", 0.2686, 0.0064, 0.4955], ["F", "2a", 0.3534, 0.0343, 0.9465], ["F", "2a", 0.4747, 0.2859, 0.2607], ["F", "2a", 0.4791, 0.7474, 0.2769]], "relaxed_in": "r²SCAN", "starting_structure": "a guess, made by putting other elements into another crystal's structure, and relaxing or resizing it with learned potentials"}, "values": {"band_gap_eV": 6.27, "gap_type": "direct", "valence_top_at": "Γ", "conduction_bottom_at": "Γ", "least_direct_gap_eV": 6.27, "band_gap_with_spin_orbit_eV": null}, "ground_state": {"method": "r²SCAN", "program": "dft", "energy_above_hull_meV_per_atom": 0, "band_gap_eV": 1.17, "band_gap_with_spin_orbit_eV": 0.85, "magnetic_order": "ferromagnetic", "kind_of_order_is_decided_in_this_method": false}, "notes_on_the_results": {"notes": ["Both edges belong to the minority spin.", "The valence bands are as high at the zone-boundary point k = (0.5, 0, −0.5), to within 0.01 eV.", "HSE06 with spin–orbit coupling isn't set up here for magnets. The change that the coupling makes in r²SCAN would leave a gap of 5.95 eV, but what it does to this partly filled shell there needn't hold in HSE06.", "The remaining notes are on the crystal's structure and ground state.", "The magnetic order is undecided, since the lowest states are too close to rank with confidence."]}, "run_times": {"this_property": ["HSE06 single point with band energies (18 atoms, 36 k-points, bands at 4 k-points, spin-polarised): 14 min on 16 vCPUs (Intel Xeon)."]}}